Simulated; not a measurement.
{"formula": "Ca2Pt3GaGe4", "space_group": "P-4m2", "property": "relaxed structure and formation energy", "method": {"name": "r²SCAN", "program": "our DFT code", "known_error": "On alloys and other crystals with few anions or none in our tests, it missed measured formation enthalpies by 0.05 eV per atom and volumes by 1.5% on average. Its competing phases and elements may have used any of our builds. Put on one zero, their energies agreed within 0.13 meV per atom in nine of ten, but about one magnetic run in fifty ended in another state."}, "notes": ["A learned potential took the relaxation's first steps, and DFT finished it. No distortion of lower symmetry was looked for, except any that an order of spins or orbitals brings, so the crystal may be unstable against one.", "The values with spin–orbit coupling rest on a further run, with no atom moved. All the others leave it out. In our tests on six compounds, our DFT code and VASP differed by 0.01 eV per atom on average in the coupling's effect on the formation energy.", "The hull is built from a list of measured and predicted phases of these elements, in the same method. Most of those were relaxed by a learned potential and then loosely by DFT, which in a few left the potential's cell as it was.", "In our tests the cohesive energies of 22 transition metals missed by 0.4 eV per atom on average, and a compound carries its elements' errors in proportion.", "The states at the Fermi level are averaged over about 0.1 eV.", "A label such as Pt1 counts that element's sites, in the structure's order.", "The formation energy is relative to fcc Ca, fcc Pt, α-Ga and diamond Ge.", "Our list of phases has no other structure of this formula, so none was compared."], "values": {"formation_energy_eV_per_atom": -0.733, "energy_above_hull_meV_per_atom": 46, "cohesive_energy_eV_per_atom": 4.69, "band_gap_eV": 0.0, "states_at_fermi_level_per_eV_per_atom": 0.39, "unenhanced_sommerfeld_coefficient_mJ_per_K2_per_mol_of_atoms": 0.92, "density_g_per_cm3": 9.0, "volume_Å3_per_atom": 18.92, "magnetic_order": "none", "formation_energy_with_spin_orbit_eV_per_atom": -0.718, "band_gap_with_spin_orbit_eV": 0.0, "states_at_fermi_level_with_spin_orbit_per_eV_per_atom": 0.38, "dimensions_of_bonding": 3, "is_polar": false, "nearest_neighbours_Å": {"Pt–Ge": 2.45, "Ga–Ge": 2.59, "Ca–Ge": 3.21}, "neighbours": {"Ca": "8 Ge (4 at 3.21 and 4 at 3.37 Å), 6 Pt (4 at 3.27 and 2 at 3.39 Å) and 2 Ga at 3.39 Å", "Pt1": "4 Ge at 2.59 Å, 4 Ga at 3.00 Å and 4 Ca at 3.39 Å", "Pt2": "5 Ge (1 at 2.45 and 4 at 2.50 Å) and 4 Ca at 3.27 Å", "Ga": "4 Ge at 2.59 Å, 4 Pt at 3.00 Å and 4 Ca at 3.39 Å", "Ge1 and Ge2": "4 Pt at 2.50 Å, 4 Ge at 3.00 Å and 4 Ca at 3.37 Å [distorted cuboctahedron]", "Ge3": "3 Pt (1 at 2.45 and 2 at 2.59 Å), 2 Ga at 2.59 Å and 4 Ca at 3.21 Å"}, "shortest_distances_of_other_pairs_Å": {"Pt–Pt": 4.0}, "lowest_mixture_of_other_formulas": [{"formula": "CaPtGe2", "space_group": "Immm", "share_of_atoms": 0.6, "formation_energy_eV_per_atom": -0.787, "structure_is_from": "the Materials Project"}, {"formula": "CaPt2Ge2", "space_group": "P2_1/c", "share_of_atoms": 0.25, "formation_energy_eV_per_atom": -0.848, "structure_is_from": "OQMD"}, {"formula": "PtGa2", "space_group": "Fm-3m", "share_of_atoms": 0.15, "formation_energy_eV_per_atom": -0.63, "structure_is_from": "the Materials Project"}], "energy_above_that_mixture_meV_per_atom": 46}, "structure": {"cell": {"a": 4.242, "c": 10.515}, "sites": [["Ca", "2g", 0, 0.5, 0.2509], ["Pt", "1a", 0, 0, 0], ["Pt", "2g", 0, 0.5, 0.6257], ["Ga", "1b", 0.5, 0.5, 0], ["Ge", "1c", 0.5, 0.5, 0.5], ["Ge", "1d", 0, 0, 0.5], ["Ge", "2g", 0, 0.5, 0.859]], "relaxed_in": "r²SCAN", "before_relaxation": {"source": "a calculated one from the Alexandria database", "space_group": "P-4m2", "cell": {"a": 4.258, "c": 10.752}, "sites": [["Ca", "2g", 0, 0.5, 0.2483], ["Pt", "1a", 0, 0, 0], ["Pt", "2g", 0, 0.5, 0.6282], ["Ga", "1b", 0.5, 0.5, 0], ["Ge", "1c", 0.5, 0.5, 0.5], ["Ge", "1d", 0, 0, 0.5], ["Ge", "2g", 0, 0.5, 0.8582]]}}, "notes_on_the_results": {"notes": ["No lower state came from starting with parallel spins."]}, "run_times": {"relaxation_and_ground_state": ["The learned potential PET-MAD, first guess at the structure, which DFT may not use (10 atoms): 12 s on 4 vCPUs (AMD EPYC).", "Our DFT code, r²SCAN single point, 5 runs (10 atoms): from 12 s (196 k-points, light settings) to 31 s (486 k-points) on 4 vCPUs (AMD EPYC), summing to 99 s.", "Our DFT code, r²SCAN relaxation (10 atoms, 196 k-points, 7 steps): 34 s on 4 vCPUs (AMD EPYC).", "Our DFT code, r²SCAN relaxation (10 atoms, 486 k-points, 4 steps): 13 s on 16 vCPUs (AMD EPYC).", "Our DFT code, r²SCAN single point with band energies (10 atoms, 256 k-points, bands at 126 k-points): 14 s on 16 vCPUs (AMD EPYC).", "Our DFT code, r²SCAN single point with density of states (10 atoms, 147 k-points, 1,176-point k-mesh for the density of states): 35 s on 4 vCPUs (AMD EPYC).", "Our DFT code, r²SCAN+SOC single point with density of states (10 atoms, 147 k-points, 1,176-point k-mesh for the density of states): 43 s on 16 vCPUs (AMD EPYC).", "Together these used 31 vCPU-minutes."]}}